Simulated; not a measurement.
{"formula": "V2O3(SeO4)2", "space_group": "C2/c", "property": "orbital make-up of the electronic states", "method": {"name": "r²SCAN, with Löwdin's projections of the states", "program": "our DFT code", "known_error": "In our tests on 61 crystals, our DFT code and VASP agreed within 0.05 eV on a centre and 1 point on a share nine times in ten, but another choice of orbitals often changes a share by 10 to 60% of itself, and typically moves a centre by 0.1 eV, or by 0.3 for an early metal's d and 0.7 for a metal's p."}, "notes": ["Our DFT code projects the states on free atoms' orbitals, made orthogonal by Löwdin's method, and our own script averages over energy, so counts and shares are approximate.", "A shell's centre is the mean energy of the middle 80% of its filled states, over all its element's atoms, and its marks are the means around their 10% and 90% points. Its count includes its share of the bonds, so a formally empty shell has one too.", "What a shell has below the lowest energy that is counted, as in the 2s bands of N, O and F, is left out, so its count can be short.", "Energies are from the valence-band top, and states are counted down to −12 eV. A shell may have gaps between its marks, so its centre is a mean and needn't be a level. Weight in a distant band can pull a mark far out, and the centre too.", "The shares of the highest filled and the lowest empty state are means over any states that are degenerate with them. Those within 0.3 eV can differ, since a flatter band nearby can outweigh that state.", "The rest of the states lies in shells that aren't named, such as most elements' outer s, or in no orbital, as between the atoms. Most metals' empty p shells aren't projected on, so their neighbours' counts and shares take in part of that weight.", "These states are calculated without spin–orbit coupling, which would split Se 4p.", "The remaining notes are on the crystal's structure and ground state.", "In our tests on thirteen oxides of pentavalent V, the gap in r²SCAN was from 13% narrower than the measured one to 30% wider, and more often wider."], "structure": {"cell": {"a": 15.398, "b": 5.567, "c": 9.815, "beta": 111.54}, "sites": [["V", "8f", 0.1214, 0.0863, 0.2933], ["Se", "8f", 0.1467, 0.3647, 0.5995], ["O", "4e", 0, 0.1123, 0.25], ["O", "8f", 0.0909, 0.4059, 0.1254], ["O", "8f", 0.0956, 0.1095, 0.6181], ["O", "8f", 0.1474, 0.3634, 0.4306], ["O", "8f", 0.1514, 0.1157, 0.9113], ["O", "8f", 0.2445, 0.151, 0.2805]], "relaxed_in": "r²SCAN", "starting_structure": "a calculated one from the Materials Project"}, "values": {"filled_shells": {"V 3d": {"electrons_per_atom": 2.9, "centre_eV": -3.08, "lower_mark_eV": -5.5, "upper_mark_eV": -1.4}, "Se 4p": {"electrons_per_atom": 1.4, "centre_eV": -5.49, "lower_mark_eV": -6.3, "upper_mark_eV": -2.4}, "O 2p": {"electrons_per_atom": 4.7, "centre_eV": -2.27, "lower_mark_eV": -5.8, "upper_mark_eV": -0.4}}, "shares_within_0.3_eV_of_the_valence_band_top_percent": {"O 2p": 97, "V 3d": 1, "the rest": 1}, "shares_within_0.3_eV_of_the_conduction_band_bottom_percent": {"V 3d": 75, "O 2p": 20, "Se 4p": 1, "the rest": 3}, "shares_of_the_highest_filled_state_percent": {"O 2p": 98, "V 3d": 1, "the rest": 1}, "shares_of_the_lowest_empty_state_percent": {"V 3d": 75, "O 2p": 18, "the rest": 7}}, "ground_state": {"method": "r²SCAN", "program": "our DFT code", "energy_above_hull_meV_per_atom": 28, "magnetic_order": "none"}, "run_times": {"this_property": ["Our DFT code, r²SCAN single point with density of states (30 atoms, 75 k-points, 726-point k-mesh for the density of states): 74 s on 16 vCPUs (AMD EPYC)."]}}